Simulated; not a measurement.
{"material": "Lu2Au", "space_group": "Pnma (62)", "method": "Plane-wave PAW DFT in our DFT code, on a perfect, fully ordered crystal, which may really be disordered, or stable only at another pressure or temperature. The main method, r²SCAN, relaxed it at 0 K within its space group, and searched its primitive cell for a lower electronic or magnetic state. Its Fermi surface is in r²SCAN, PBEsol, LAK (the meta-GGA of Lebeda, Aschebrock and Kümmel), HSE06 and r²SCAN with spin–orbit coupling, all from that structure and any moments, with no further search. Spin–orbit coupling is left out unless it's named. The interpolated bands were cut into sheets at a row of energies, for a thermal mean at 295 K, and Chambers's formula was summed over the electrons' semiclassical orbits on them, without magnetic breakdown. Except in any section on phonons, the scattering isn't calculated. Every state is assumed to have either the same mean free path λ or the same relaxation time, whose size then cancels from the weak-field Hall coefficient.", "definitions": "The Hall tensor R is that of E = (R B) × J, and is negative for electrons. Its mean is a third of its trace. The Hall density is 1/|eR|, from that mean, and counts the carriers only for a single round pocket. ρλ is the resistivity times an equal path, and its mean is that of the mean conductivity. The Hall mobility is the size of the mean R over the mean resistivity, so in an anisotropic metal it mixes directions. It's left out where the anisotropy is extreme, or puts it above the mobility for every choice of axes. The ballistic conductance is per area of the named plane. x lies along a, y in the plane of a and b, and z at right angles to both.", "tests": "Our tests, as shares of a Hall tensor's largest component (or of 0.5e-10 m³/C, if that is more), for assumed scattering: in the main method, finer meshes and sheets moved about 4,000 metals' tensors at 0 K by a median 0.3%, about one in 100 by over 10%, and the worst by 56%. Our own sum over the triangles stands in for the orbits where the usual sheets failed, where ρλ differs over tenfold between directions, or where the tensors at 0 and 295 K lie very far apart. In PBEsol, VASP with BoltzTraP2 repeated 131 cells of up to 8 atoms within a median 2.5% for equal paths and 5% for equal times, though a tenth were over about 20% off, and the worst 73%. The finer settings moved the mean transverse magnetoresistance at 100 T nm by a median 0.3% of itself and up to 20%, where it's over 0.001%. HSE06's k-mesh is twice as coarse as the others', and neither it nor the phonons' meshes were tested.", "lab_check": "Our Hall coefficients missed their lab check, which was fixed beforehand for equal paths. In 15 nonmagnetic compounds at room temperature, two of them silicides and none an aluminide, the main method's differed from the measured ones by a median 59%, with one sign wrong, and 5 of 14 elements' signs were wrong too. For equal times the compounds' differed by 57%, with no sign wrong. With the phonons' own scattering they differed by 39%, with no sign wrong, in the 14 that gave a value. Most of the measurements are of films or were read off figures, and three doubtful ones were left out. Other studies of three of our worst misses, which we looked for only afterwards, differ from those used by up to tenfold and lie nearer to ours, so these figures may overstate our errors up to twofold.", "series": ["The Au–Lu system: Hall coefficients", "Crystals in Pnma with 4 Au and 4+4 X in the primitive cell: Hall coefficients"], "doubts": ["Some of these results are doubtful; see the notes after them."], "with_the_phonons'_scattering": "Its phonons weren't calculated, so its stability is unchecked too.", "Hall_coefficient_at_295_K_for_assumed_scattering_1e-10_m3_C": {"r²SCAN": {"equal_mean_free_paths": {"field along a": 8.51, "field along b": -18.0, "field along c": 11.1, "mean": 0.543}, "equal_relaxation_times": {"field along a": 10.9, "field along b": -20.7, "field along c": 8.8, "mean": -0.336}}, "PBEsol": {"equal_mean_free_paths": {"field along a": 10.2, "field along b": -11.3, "field along c": 8.25, "mean": 2.4}, "equal_relaxation_times": {"field along a": 12.8, "field along b": -13.7, "field along c": 6.62, "mean": 1.89}}, "LAK": {"equal_mean_free_paths": {"field along a": 8.23, "field along b": -20.1, "field along c": 8.29, "mean": -1.2}, "equal_relaxation_times": {"field along a": 10.4, "field along b": -23.0, "field along c": 7.22, "mean": -1.82}}, "HSE06": {"equal_mean_free_paths": {"field along a": 8.54, "field along b": -26.0, "field along c": 10.0, "mean": -2.47}, "equal_relaxation_times": {"field along a": 12.4, "field along b": -27.7, "field along c": 7.29, "mean": -2.65}}, "r²SCAN with spin–orbit coupling": {"equal_mean_free_paths": {"field along a": 6.53, "field along b": -29.8, "field along c": 17.5, "mean": -1.92}, "equal_relaxation_times": {"field along a": 11.4, "field along b": -30.0, "field along c": 20.1, "mean": 0.49}}}, "its_mean_for_equal_paths": {"sign": "The methods disagree on its sign.", "range_across_methods_1e-10_m3_C": 4.87, "as_percent_of_their_mean_size": 290.0, "equal_times_give_the_opposite_sign_in": ["r²SCAN", "r²SCAN with spin–orbit coupling"]}, "from_that_mean": {"PBEsol": {"sign": "as of holes", "Hall_density_1e22_per_cm3": 2.6, "Hall_density_per_atom": 0.628, "Hall_mobility_for_each_nm_of_path_cm2_V_s": 0.818}}, "by_band_in_r²SCAN_for_equal_paths": {"about": "The bands near the Fermi level, upwards in energy, but for those with next to no part. Two that a screw axis sticks together on a face of the zone count as one.", "bands": [{"percent_of_the_conductivity": 50.4, "part_of_the_mean_Hall_coefficient_1e-10_m3_C": 16.2}, {"percent_of_the_conductivity": 49.6, "part_of_the_mean_Hall_coefficient_1e-10_m3_C": -15.7}]}, "magnetoresistance": {"about": "The rise of the resistivity in a field, in % and to no finer than 0.001, for equal paths. It depends only on the field times the path. A mean is over fields and currents along x, y and z. These values have no lab check.", "transverse_mean": {"r²SCAN": {"100 T nm": 3.4, "1000 T nm": 71.0}, "PBEsol": {"100 T nm": 3.4, "1000 T nm": 73.0}, "LAK": {"100 T nm": 3.3, "1000 T nm": 73.0}, "HSE06": {"100 T nm": 3.3, "1000 T nm": 79.0}, "r²SCAN with spin–orbit coupling": {"100 T nm": 2.9, "1000 T nm": 69.0}}, "longitudinal_mean": {"r²SCAN": {"100 T nm": 1.8, "1000 T nm": 26.0}, "PBEsol": {"100 T nm": 1.9, "1000 T nm": 27.0}, "LAK": {"100 T nm": 1.6, "1000 T nm": 26.0}, "HSE06": {"100 T nm": 1.7, "1000 T nm": 29.0}, "r²SCAN with spin–orbit coupling": {"100 T nm": 1.1, "1000 T nm": 21.0}}, "in_r²SCAN_at_100_T_nm": {"field along x": {"current along x": 2.6, "current along y": 2.5, "current along z": 2.8}, "field along y": {"current along x": 4.1, "current along y": 1.3, "current along z": 2.5}, "field along z": {"current along x": 5.5, "current along y": 3.4, "current along z": 1.6}}}, "Fermi_surface": {"r²SCAN": {"rho_lambda_1e-16_ohm_m2": {"along a": 44.9, "along b": 25.1, "along c": 36.4, "mean": 33.5}, "mean_speed_1e5_m_s": 3.4, "ballistic_conductance_1e15_S_m2": {"(001)": 0.205, "(100)": 0.179, "(010)": 0.262, "(110)": 0.247, "(101)": 0.195, "(011)": 0.255, "(111)": 0.241}}, "PBEsol": {"rho_lambda_1e-16_ohm_m2": {"along a": 34.7, "along b": 23.3, "along c": 33.0, "mean": 29.4}, "mean_speed_1e5_m_s": 2.92, "ballistic_conductance_1e15_S_m2": {"(001)": 0.23, "(100)": 0.219, "(010)": 0.287, "(110)": 0.28, "(101)": 0.23, "(011)": 0.28, "(111)": 0.271}}, "LAK": {"rho_lambda_1e-16_ohm_m2": {"along a": 47.8, "along b": 25.4, "along c": 38.5, "mean": 34.8}, "mean_speed_1e5_m_s": 3.56, "ballistic_conductance_1e15_S_m2": {"(001)": 0.195, "(100)": 0.168, "(010)": 0.256, "(110)": 0.24, "(101)": 0.185, "(011)": 0.248, "(111)": 0.233}}, "HSE06": {"rho_lambda_1e-16_ohm_m2": {"along a": 53.2, "along b": 25.8, "along c": 42.8, "mean": 37.1}, "mean_speed_1e5_m_s": 4.2, "ballistic_conductance_1e15_S_m2": {"(001)": 0.178, "(100)": 0.155, "(010)": 0.251, "(110)": 0.229, "(101)": 0.171, "(011)": 0.24, "(111)": 0.222}}, "r²SCAN with spin–orbit coupling": {"rho_lambda_1e-16_ohm_m2": {"along a": 61.2, "along b": 30.3, "along c": 43.3, "mean": 41.4}, "mean_speed_1e5_m_s": 3.22, "ballistic_conductance_1e15_S_m2": {"(001)": 0.166, "(100)": 0.134, "(010)": 0.212, "(110)": 0.198, "(101)": 0.153, "(011)": 0.21, "(111)": 0.196}}}, "at_0_K": {"Hall_coefficient_1e-10_m3_C": {"r²SCAN": {"equal_mean_free_paths": {"field along a": 11.4, "field along b": -11.6, "field along c": 24.9, "mean": 8.23}, "equal_relaxation_times": {"field along a": 12.1, "field along b": -20.2, "field along c": 12.7, "mean": 1.54}}, "r²SCAN with spin–orbit coupling": {"equal_mean_free_paths": {"field along a": 4.89, "field along b": -27.6, "field along c": 26.1, "mean": 1.11}, "equal_relaxation_times": {"field along a": 11.7, "field along b": -36.6, "field along c": 22.4, "mean": -0.837}}}, "largest_change_of_a_component_with_finer_meshes_and_sheets_in_r²SCAN": {"equal_mean_free_paths": {"1e-10_m3_C": 0.032, "percent_of_the_largest_component": 0.1}, "equal_relaxation_times": {"1e-10_m3_C": 0.035, "percent_of_the_largest_component": 0.2}}}, "copper_calculated_likewise": {"Hall_coefficient_at_295_K_1e-10_m3_C": {"with_the_phonons'_scattering": {"r²SCAN": -0.399, "PBEsol": -0.389, "RPBE": -0.477}, "equal_mean_free_paths": {"r²SCAN": -0.357, "PBEsol": -0.358, "LAK": -0.35, "HSE06": -0.375}, "equal_relaxation_times": {"r²SCAN": -0.452, "PBEsol": -0.453, "LAK": -0.444, "HSE06": -0.472}}, "transverse_magnetoresistance_at_100_T_nm_percent": {"r²SCAN": 0.027, "PBEsol": 0.027, "LAK": 0.027, "HSE06": 0.028}}, "structure_in_r²SCAN": {"conventional_cell": {"lengths_A": [6.9258, 4.8264, 8.6811], "angles_deg": [90.0, 90.0, 90.0]}, "primitive_vectors_A": [[6.9258, 0.0, 0.0], [0.0, 4.8264, 0.0], [0.0, 0.0, 8.6811]], "fractional_sites": [["Lu", 0.0152, 0.25, 0.1778], ["Lu", 0.4848, 0.75, 0.6778], ["Lu", 0.9848, 0.75, 0.8222], ["Lu", 0.5152, 0.25, 0.3222], ["Lu", 0.1484, 0.25, 0.5785], ["Lu", 0.3516, 0.75, 0.0785], ["Lu", 0.8516, 0.75, 0.4215], ["Lu", 0.6484, 0.25, 0.9215], ["Au", 0.2428, 0.25, 0.9006], ["Au", 0.2572, 0.75, 0.4006], ["Au", 0.7572, 0.75, 0.0994], ["Au", 0.7428, 0.25, 0.5994]]}, "notes_on_the_results": {"doubts": ["In HSE06 the program warned of a possible lower state, with a gap or unpaired spins, though true metals can get that warning too. None was searched for.", "The mean Hall coefficient's sign depends on the scattering: r²SCAN's for equal paths is the opposite of that for equal times, and so may be wrong.", "In r²SCAN its bands' parts of the mean Hall coefficient for equal paths nearly cancel, so unequal scattering could change even its sign."]}, "run_times": ["r²SCAN relaxation of the crystal, with a search for lower electronic states, in our DFT code (12 atoms): 197 s on 32 vCPUs (AMD EPYC).", "r²SCAN Fermi sheets at 295 K, with their orbits in a magnetic field, in our DFT code (12 atoms): 385 s on 16 vCPUs (Intel Xeon).", "r²SCAN Fermi sheets at 0 K, with their orbits in a magnetic field, in our DFT code, 2 runs (12 atoms): 107 to 140 s each on 16 vCPUs (AMD EPYC, Intel Xeon).", "PBEsol Fermi sheets at 295 K, with their orbits in a magnetic field, in our DFT code (12 atoms): 941 s on 16 vCPUs (Intel Xeon).", "LAK Fermi sheets at 295 K, with their orbits in a magnetic field, in our DFT code (12 atoms): 340 s on 16 vCPUs (Intel Xeon).", "HSE06 Fermi sheets at 295 K, with their orbits in a magnetic field, in our DFT code (12 atoms): 331 s on 16 vCPUs (AMD EPYC).", "r²SCAN with spin–orbit coupling Fermi sheets at 295 K, with their orbits in a magnetic field, in our DFT code (12 atoms): 598 s on 16 vCPUs (Intel Xeon).", "r²SCAN with spin–orbit coupling Fermi sheets at 0 K, with their orbits in a magnetic field, in our DFT code (12 atoms): 453 s on 16 vCPUs (AMD EPYC)."]}